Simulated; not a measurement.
{"formula": "Na2TlPuBr6", "space_group": "R3", "property": "effective masses", "method": {"name": "r²SCAN+rVV10 without spin–orbit coupling or phonons, as the bare bands' conductivity masses, averaged over each edge's carriers at 300 K", "program": "The DFT code and BoltzTraP2 26.3.1"}, "notes": ["A carrier's mass is the harmonic mean over directions.", "The distance to the next band is the least at one k-point, among the states within 0.1 eV of the edge.", "The masses are averaged over magnetic domains.", "A density-of-states mass is that of one band with both spins which would hold as many carriers.", "The moments are held in their order, which a real crystal may have lost at 300 K. Another order, even of nearly the same energy, can halve or double a heavy mass.", "Values are capped at 50 mₑ. A heavier mass is only rough, and the interpolation's noise can make it far too light.", "In reality an actinide's 5f bands are much changed by spin–orbit coupling and by correlation, which are left out, so the figures for any edge that is made of them are only a rough guide.", "Coordinates of k are in the reciprocal axes of the conventional cell.", "The remaining notes are on the crystal's structure and ground state.", "A partly filled 5f shell has several states in r²SCAN, and a calculation can end in one that is up to 0.1 eV per atom above the lowest, with another gap and another ranking of the magnetic orders.", "r²SCAN puts the filled 5f levels of plutonium too high and the empty ones too low, so the real gap may be much wider than r²SCAN's, as it was by 1.5 to 2 eV in our tests of three dioxides.", "With spin–orbit coupling a gap in r²SCAN+rVV10 is usually too narrow, so it needn't be nearer the real one than the gap without.", "r²SCAN+rVV10 can choose the wrong magnetic order, or give one to a crystal that really has none."], "caution": "Some of these results are doubtful; see the notes after them.", "values": {"electron_mass_mₑ": "over 50", "electron_masses_by_direction_mₑ": {"in the ab plane": "over 50", "along c": "over 50"}, "electron_density_of_states_mass_mₑ": 18, "effective_density_of_conduction_states_at_300_K_per_cm3": 1.9e+21, "conduction_bottom_at": "zone-boundary point k = (0, 0.5, 1)", "distance_to_the_next_conduction_band_of_its_spin_eV": 0.02, "distance_to_the_conduction_bottom_of_the_other_spin_eV": 1.68, "hole_mass_mₑ": "over 50", "hole_masses_by_direction_mₑ": {"in the ab plane": "over 50", "along c": "over 50"}, "hole_density_of_states_mass_mₑ": 23, "effective_density_of_valence_states_at_300_K_per_cm3": 2.7e+21, "valence_top_at": "zone-boundary point k = (0, 0.5, 1)", "distance_to_the_next_valence_band_of_its_spin_eV": 0.17, "distance_to_the_valence_top_of_the_other_spin_eV": 1.09}, "structure": {"cell": {"a": 7.488, "c": 20.366}, "sites": [["Na", "3a", 0, 0, 0], ["Na", "3a", 0, 0, 0.4843], ["Tl", "3a", 0, 0, 0.1979], ["Pu", "3a", 0, 0, 0.6773], ["Br", "9b", -0.0032, 0.3397, 0.4158], ["Br", "9b", 0.0141, 0.6063, 0.2523]], "relaxed_in": "r²SCAN+rVV10", "starting_structure": "a calculated one from the Alexandria database"}, "ground_state": {"method": "r²SCAN+rVV10", "program": "dft", "energy_above_hull_meV_per_atom": 50, "magnetic_order": "ferromagnetic", "kind_of_order_is_decided_in_this_method": false}, "notes_on_the_results": {"notes": ["Electrons, whose edge lies at the zone-boundary point k = (0, 0.5, 1): 110 mₑ in the ab plane and 77 along c, with a harmonic mean of 94. Their density-of-states mass, that of one band with both spins which would hold as many carriers as all their valleys do, is 17.9 mₑ. At the edge's own wavevector, the next band of its spin lies 0.04 eV higher. Among the states within 0.1 eV of the edge, that vertical distance falls to about 0.02 eV. The other spin's edge lies about 1.68 eV higher.", "Holes, whose edge lies at the zone-boundary point k = (0, 0.5, 1): 3900 mₑ in the ab plane and 3100 along c, with a harmonic mean of 3600. Their density-of-states mass, that of one band with both spins which would hold as many carriers as all their valleys do, is 22.6 mₑ. At the edge's own wavevector, the next band of its spin lies 0.23 eV lower. Among the states within 0.1 eV of the edge, that vertical distance falls to about 0.17 eV. The other spin's edge lies about 1.09 eV lower.", "HSE06 puts the valence top at zone-boundary point k = (0, 0, 1.5), so the holes' masses may differ from these.", "The gap of these bands, 1.10 eV, is well under HSE06's, 3.30, so their edges may be other states than the real ones, or have other shapes.", "The remaining notes are on the crystal's structure and ground state.", "The ground state's moments on plutonium are the spins alone, without the orbital moments that spin–orbit coupling brings. The real moments on plutonium, and their order, may be quite different, or they may vanish.", "The magnetic order is undecided, since the lowest states are too close to rank with confidence.", "A distortion to a lower symmetry strains the crystal by up to 0.3% and shifts atoms by up to 0.04 Å, which is averaged out in the structure that is given."], "on_the_method": {"known_error": "We have no test on magnets or on bands as narrow as its electrons' and holes', whose masses depend strongly on the functional, and whose real carriers often hop as small polarons."}}, "run_times": {"this_property": ["r²SCAN+rVV10 single point with band energies, 5 runs (10 atoms, 5×5×5 k-mesh, spin-polarised): from 4.1 min (bands at 1 k-point) to 5.8 min (bands at 320 k-points) on 16 vCPUs (Intel Xeon), summing to 25 min.", "BoltzTraP2, band interpolation and Boltzmann transport (10 atoms, 5 bands, 92 irreducible k-points): 4 s on 4 vCPUs (Intel Xeon).", "Together these used 6.7 vCPU-hours."]}}